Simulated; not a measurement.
{"formula": "Ni3Sn", "space_group": "Pmmn", "property": "surface energy and work function", "of": {"face": "(0 1 0)", "termination": "half a plane of Ni, with NiSn at 1.32 Å beneath it as cut"}, "method": {"name": "r²SCAN on a slab", "program": "dft", "known_error": "In our r²SCAN tests, work functions were 0.2 eV too low on average and up to 0.7 (37 faces of 16 crystals), and five elements' mean surface energies within 21% of measurement; compounds' are untested."}, "notes": ["The slab has no spin, so any moment that Ni would take up at the face is left out.", "The surface stress is rough: in our test on one face of a metal, it went from 0.8 to 1.9 N/m with the mesh and the thickness.", "The cut leaves half of one plane on each side, and a face that ends in a whole plane can have very different values.", "The cut breaks 31.6 Ni–Ni (2.51 to 2.72 Å) and 31.6 Ni–Sn (2.59 to 2.64 Å) bonds per nm², for the two new faces together.", "The slab is bare and stoichiometric. A learned potential (PET-OMat) chose its cut and starting positions, from which r²SCAN relaxed it. A reconstruction may have been missed, and no other thickness was tried.", "The values leave out spin–orbit coupling.", "The remaining notes are on the crystal's structure and ground state.", "A real form can lie above another if it is made at high pressure or temperature. DFT can also misrank two forms, as r²SCAN puts rutile above anatase, and hcp Co above bcc."], "caution": "The crystal's structure or ground state is in some doubt; see the notes after the results.", "structure": {"origin_choice": 2, "cell": {"a": 4.226, "b": 5.279, "c": 4.494}, "sites": [["Ni", "2a", 0.25, 0.25, 0.1958], ["Ni", "4e", 0.25, 0.5022, 0.6691], ["Sn", "2b", 0.25, 0.75, 0.1708]], "relaxed_in": "r²SCAN", "starting_structure": "a calculated one from the Materials Project", "slab": {"atoms": 48, "thickness_A": 15.8, "surface_cell": {"a": 4.23, "b": 8.99, "gamma": 90.0}}}, "values": {"surface_energy_J_per_m2": 1.88, "work_function_eV": 4.29, "tensile_surface_stress_averaged_over_directions_N_per_m": 1.1, "outer_atoms_move_out_from_slab_middle_A": {"Ni": -0.33}}, "ground_state": {"method": "r²SCAN", "program": "dft", "energy_above_hull_meV_per_atom": 14, "magnetic_order": "none"}, "notes_on_the_results": {"notes": ["Another cut of this face gives 1.97 J/m², as the mean of its two sides.", "Another cut of this face gives 1.93 J/m².", "The remaining notes are on the crystal's structure and ground state.", "Another structure of this formula, a measured one (COD 9014799) in space group Pm-3m, lies 9 meV per atom below the crystal."]}, "run_times": {"this_property": ["The learned potential PET-OMat, first guess at the structure, which DFT may not use (8 atoms): 10 s on 4 vCPUs (AMD EPYC).", "The learned potential PET-OMat, screening and relaxations of candidate slabs, 3 runs (at most 112 atoms): from 18 s (1 face) to 87 s (12 faces) on 16 vCPUs (Intel Xeon), summing to 2.3 min.", "r²SCAN relaxation in a fixed cell, 5 runs (cell with vacuum): from 21 s (24 atoms, 63 k-points, 4 steps) to 2.1 min (48 atoms, 45 k-points, 5 steps) on 16 vCPUs (AMD EPYC), summing to 4.8 min.", "r²SCAN single point, 9 runs: from 14 s (8 atoms, 13×13×13 k-mesh) to 2.9 min (48 atoms, 91 k-points, cell with vacuum) on 16 vCPUs (AMD EPYC), summing to 7.5 min.", "Together these used 3.9 vCPU-hours.", "These runs were for 5 cuts of its faces together."]}}